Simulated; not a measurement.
{"formula": "YMoN3", "space_group": "C2/c", "property": "band gap", "method": {"name": "HSE06, without phonons or spin–orbit coupling, but for the values that name the coupling", "program": "dft", "known_error": "In our tests on 150 semiconductors to which it gave 1 to 4 eV, HSE06 missed the measured gap by 0.3 eV on average, and was up to about 1 eV too narrow in ionic ones."}, "notes": ["HSE06's band edges were sought on its k-mesh, at points where the ground state's bands lie at or near their edges, and where its own levels pointed to a narrower gap. So a place that symmetry doesn't fix is usually taken from those bands, and is only rough.", "Coordinates of k are in the reciprocal axes of the conventional cell."], "structure": {"cell": {"a": 10.925, "b": 9.395, "c": 6.199, "beta": 110.72}, "sites": [["Y", "4e", 0, 0.0871, 0.25], ["Y", "4e", 0, 0.698, 0.25], ["Mo", "8f", 0.2097, 0.4078, 0.2359], ["N", "8f", 0.1107, 0.1117, 0.6523], ["N", "8f", 0.1344, 0.2414, 0.1515], ["N", "8f", 0.1417, 0.495, 0.4532]], "relaxed_in": "r²SCAN", "starting_structure": "a calculated one from the Materials Project"}, "values": {"band_gap_eV": 2.98, "gap_type": "indirect", "valence_top_at": "Γ", "conduction_bottom_at": "near k = (0.16, 0, −0.39)", "least_direct_gap_eV": 3.2, "least_direct_gap_at": "near k = (0, 0.38, 0)", "band_gap_with_spin_orbit_eV": 2.98}, "ground_state": {"method": "r²SCAN", "program": "dft", "energy_above_hull_meV_per_atom": 0, "band_gap_eV": 2.32, "magnetic_order": "none"}, "notes_on_the_results": {"notes": ["Spin–orbit coupling doesn't change the gap in r²SCAN on this structure, and so is taken not to change HSE06's."]}, "run_times": {"this_property": ["HSE06 single point with band energies (20 atoms, 36 k-points, bands at 5 k-points): 2.0 min on 16 vCPUs (Intel Xeon).", "r²SCAN+SOC single point with band energies (20 atoms, 36 k-points, with a search for the band edges): 5.2 min on 16 vCPUs (AMD EPYC).", "Together these used 1.9 vCPU-hours.", "Of these, the runs added for a study of the band edges with spin–orbit coupling used 84 vCPU-minutes."]}}